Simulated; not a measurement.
{"reaction": "GaMe2(OtBu) → GaMe2(OH) + Me2C=CH2", "what": "Loss of an alkene from OtBu in (tert-butoxo)dimethylgallium, in the gas", "ligands": {"Me": "methyl", "OtBu": "tert-butoxo", "OH": "hydroxo"}, "about": "Each species is calculated as one uncharged molecule in vacuum, in its lowest form found, whatever its form in a real solid, liquid or vapour. Molecules are chosen to fill series, and some have never been made.", "series": ["Loss of an alkene from OtBu in MMe2(OtBu), in the gas", "Loss of an alkene from X in GaMe2X, in the gas", "Loss of an alkene from OtBu in Ga(OtBu)Z2, in the gas"], "method": {"program": "The DFT code, in Gaussian basis sets, with all electrons and scalar relativity (X2C).", "structures": "Shapes, conformers and spins were searched with the learned potential OrbMol-v2. The lowest few of each spin were then relaxed in PBE0-D3(BJ), which also gave the harmonic vibrations. That used x2c-TZVPPall on C and H, and the energies' basis on other atoms.", "energies": "Single points on those structures, each with a search for lower electronic states, in x2c-TZVPPall (quadruple zeta from K on) with added diffuse functions, and with no counterpoise correction. Open shells are unrestricted, and so is a singlet where that lowers it. Each species has the spin that is lowest in ωB97M-V, which is the main method. ωB97M(2) is a double hybrid.", "CCSD(T)": "On restricted Hartree–Fock orbitals, in x2c-TZVPPall, plus MP2's change on going to x2c-QZVPPall with added diffuse functions. Hf to Hg instead have cc-pwCVTZ-PP and cc-pwCVQZ-PP, with core potentials. The valence is correlated, with any shells just under it, and the rest is frozen. It isn't extrapolated to a complete basis.", "thermal_terms": "An ideal gas at 1 bar, of rigid rotors with PBE0-D3(BJ)'s unscaled harmonic vibrations. The entropy of modes under about 100 cm⁻¹ is damped by Grimme's formula. Only one conformer counts, so entropies and free energies of floppy molecules are rough. All the methods share these terms, and the spin–orbit shift.", "charges_and_bond_orders": "Intrinsic charges and spin populations come from the DFT code's own form of intrinsic atomic orbitals, and bond orders are Wiberg–Mayer indices in similar orbitals.", "spin_orbit_coupling": "Only degenerate radicals' first-order lowering is counted, from their PBE0 orbitals, or for a free atom from the DFT code's built-in PBE atom."}, "check_against_measurements": "This kind of step is unchecked, as the check had no such case. On 16 measured enthalpies of reductive elimination (of H2, CH4, SiH4 or a halogen, mostly from groups 13 and 14), ωB97M-V is off by a mean of 11 kJ/mol (3.7%), and passes the marks that were set beforehand.", "check_of_the_search": "Of 139 random reactions that were searched again, with 2.5 times the effort and other random starts, 0 of 263 species and 2 of 32 saddles came out over 4 kJ/mol lower. The largest fall in a barrier was 41 kJ/mol (13%). The reaction enthalpies moved by a mean of 0.1 kJ/mol (0.04%). That leaves out 1 whose repeat hadn't ended.", "products_less_reactants": {"enthalpy_at_298_K_kJ_per_mol": {"ωB97M-V": 57.6, "PBE0-D3(BJ)": 60.9, "r²SCAN-D4": 58.8, "ωB97M(2)": 59.6, "CCSD(T)": 56.6}, "agreement": "The 5 values agree on its sign. They span 4 kJ/mol, or 8% of ωB97M-V's.", "its_parts_kJ_per_mol": {"ωB97M-V electronic energy": 66.3, "spin–orbit shift": 0.0, "PBE0-D3(BJ) zero-point energy": -11.2, "heating to 298 K": 2.4}, "PBE0-D3(BJ)_entropy_at_298_K_J_per_mol_K": 184, "ωB97M-V_Gibbs_energy_at_1_bar_kJ_per_mol": {"298 K": 3, "500 K": -36, "700 K": -74}, "D3(BJ)_dispersion's_part_of_PBE0's_value_kJ_per_mol": 14.4}, "barrier": {"path": "One step, in the reactant's spin, in which a hydrogen moves from the alkyl group's second carbon to the ligand's donor atom, whose bond to that group breaks. No other mechanism was searched, and one may be faster.", "search": "It's the lowest found in 24 tries with the learned potential OrbMol-v2, refined in PBE0-D3(BJ). Only the potential's own saddle, which lies close by, was followed downhill to both sides.", "check_against_measurements": "This kind of step is unchecked, as the check had no such case. A check on 9 measured activation energies (of β-hydride elimination from alkyls of B, Al and Ga, and of the decay of SiH4, Si2H6 and GeH4) missed its marks, as only 5 gave a saddle in PBE0. With ωB97M-V added for such saddles, 9 of the same cases give one, and ωB97M-V is off by a mean of 10 kJ/mol (6.3%), and most on Si2H6, whose saddle lies under its products. Its changes between like molecules are 83% off, and too few are clear for a verdict.", "from_the_separate_reactants_to_the_saddle_without_tunnelling": {"enthalpy_at_298_K_kJ_per_mol": {"ωB97M-V": 251.9, "PBE0-D3(BJ)": 243.2, "r²SCAN-D4": 228.0, "ωB97M(2)": 251.4, "CCSD(T)": 255.3}, "agreement": "The 5 values agree on its sign. They span 27 kJ/mol, or 11% of ωB97M-V's.", "its_parts_kJ_per_mol": {"ωB97M-V electronic energy": 271.8, "spin–orbit shift": 0.0, "PBE0-D3(BJ) zero-point energy": -21.4, "heating to 298 K": 1.5}, "PBE0-D3(BJ)_entropy_at_298_K_J_per_mol_K": 14, "ωB97M-V_Gibbs_energy_at_1_bar_kJ_per_mol": {"298 K": 248, "500 K": 246, "700 K": 244}, "D3(BJ)_dispersion's_part_of_PBE0's_value_kJ_per_mol": 1.3}, "saddle_in_PBE0-D3(BJ)": {"imaginary_wavenumber_cm⁻¹": 1821, "breaking": [{"bond": "C–H", "length_Å": 1.366, "order": 0.43}, {"bond": "O–C", "length_Å": 1.941, "order": 0.41}], "forming": [{"bond": "O–H", "length_Å": 1.26, "order": 0.37}], "moving_hydrogen's_intrinsic_charge_e": 0.33, "centre's_intrinsic_charge_e": 1.0, "atoms_Å": "Ga 0.000 0.000 0.000; C -1.683 -0.971 0.212; H -1.510 -2.045 0.266; H -2.181 -0.655 1.132; H -2.362 -0.759 -0.616; C 0.218 1.892 -0.463; H 1.064 2.329 0.071; H -0.677 2.473 -0.238; H 0.418 1.989 -1.534; C 3.450 -0.181 -1.468; C 3.427 -0.836 -0.128; C 3.482 -2.252 -0.038; C 3.870 -0.004 1.028; O 1.519 -0.910 0.221; H 2.943 -0.795 -2.211; H 4.495 -0.071 -1.777; H 2.998 0.810 -1.446; H 3.623 -2.809 -0.957; H 2.156 -1.997 0.171; H 3.928 -2.682 0.852; H 3.630 -0.491 1.972; H 3.422 0.988 1.011; H 4.958 0.111 0.971"}}, "rates": {"method": "Transition-state theory for this one path, with no tunnelling or recrossing. It's capped where the step or its reverse would outrun the collisions of hard spheres 5 Å across. It's the forward rate alone, in the high-pressure limit, so a small molecule at a reactor's pressure can be far slower, and a surface far faster. The rates aren't checked against measurements, and an error of 10 kJ/mol changes one 8-fold at 300 °C. The methods share their entropies, whose error can be tenfold too, and isn't in the spread.", "200 °C": {"log10_of_the_rate_per_s": {"ωB97M-V": -14.2, "PBE0-D3(BJ)": -13.2, "r²SCAN-D4": -11.5, "ωB97M(2)": -14.1, "CCSD(T)": -14.5}, "spread_across_methods_in_powers_of_ten": 3.0, "in_ωB97M-V": {"set_by": "the saddle", "ΔH_kJ_per_mol": 253, "log10_of_the_prefactor_of_exp(−ΔH/RT)_per_s": 13.7}}, "300 °C": {"log10_of_the_rate_per_s": {"ωB97M-V": -9.3, "PBE0-D3(BJ)": -8.5, "r²SCAN-D4": -7.1, "ωB97M(2)": -9.2, "CCSD(T)": -9.6}, "spread_across_methods_in_powers_of_ten": 2.5, "in_ωB97M-V": {"set_by": "the saddle", "ΔH_kJ_per_mol": 253, "log10_of_the_prefactor_of_exp(−ΔH/RT)_per_s": 13.8}}, "400 °C": {"log10_of_the_rate_per_s": {"ωB97M-V": -5.8, "PBE0-D3(BJ)": -5.1, "r²SCAN-D4": -4.0, "ωB97M(2)": -5.8, "CCSD(T)": -6.1}, "spread_across_methods_in_powers_of_ten": 2.1, "in_ωB97M-V": {"set_by": "the saddle", "ΔH_kJ_per_mol": 253, "log10_of_the_prefactor_of_exp(−ΔH/RT)_per_s": 13.8}}}, "species": [{"species": "GaMe2(OtBu)", "name": "(tert-butoxo)dimethylgallium", "formula": "C6H15GaO", "spin": "singlet", "starts_relaxed": {"by the learned potential": 32, "by DFT, until clearly higher": 1}, "in_PBE0-D3(BJ)": {"bonds_to_the_centre": [{"ligand": "Me", "count": 1, "distances_Å": {"Ga–C": 1.946}, "bond_order": 0.89, "relaxed_force_constant_N_per_m": 243, "ligand's_intrinsic_charge_e": -0.29}, {"ligand": "Me", "count": 1, "distances_Å": {"Ga–C": 1.956}, "bond_order": 0.86, "relaxed_force_constant_N_per_m": 231, "ligand's_intrinsic_charge_e": -0.3}, {"ligand": "OtBu", "count": 1, "distances_Å": {"Ga–O": 1.79}, "bond_order": 0.87, "relaxed_force_constant_N_per_m": 338, "ligand's_intrinsic_charge_e": -0.42}], "angles_degrees": {"C–Ga–C": [128], "C–Ga–O": [110, 122]}, "centre's_charge_e": {"intrinsic": 1.01, "Bader": 1.47}, "dipole_moment_D": 1.37, "highest_filled_level_eV": -7.32, "orbital_gap_eV": 6.92, "zero_point_energy_kJ_per_mol": 517.8, "entropy_at_298_K_J_per_mol_K": 465, "strongest_harmonic_infrared_bands_[cm⁻¹,km/mol]": [[778, 86], [1015, 144], [1225, 65], [1235, 112], [3131, 146]], "atoms_Å": "Ga 0.000 0.000 0.000; C -1.697 -0.902 0.306; H -1.539 -1.974 0.421; H -2.177 -0.518 1.208; H -2.384 -0.730 -0.525; C 0.299 1.891 -0.403; H 1.204 2.274 0.069; H -0.551 2.492 -0.078; H 0.407 2.019 -1.483; C 3.067 -0.286 -1.345; C 2.741 -0.961 -0.018; C 3.388 -2.339 0.030; C 3.244 -0.114 1.146; O 1.349 -1.172 0.105; H 2.671 -0.880 -2.172; H 4.145 -0.183 -1.482; H 2.627 0.713 -1.393; H 3.015 -2.955 -0.790; H 3.136 -2.836 0.969; H 4.475 -2.271 -0.050; H 2.986 -0.593 2.092; H 2.791 0.879 1.126; H 4.329 0.011 1.107"}}, {"species": "GaMe2(OH)", "name": "hydroxodimethylgallium", "formula": "C2H7GaO", "spin": "singlet", "starts_relaxed": {"by the learned potential": 24, "by DFT, until clearly higher": 1}, "in_PBE0-D3(BJ)": {"bonds_to_the_centre": [{"ligand": "Me", "count": 1, "distances_Å": {"Ga–C": 1.944}, "bond_order": 0.88, "relaxed_force_constant_N_per_m": 244, "ligand's_intrinsic_charge_e": -0.29}, {"ligand": "Me", "count": 1, "distances_Å": {"Ga–C": 1.954}, "bond_order": 0.86, "relaxed_force_constant_N_per_m": 234, "ligand's_intrinsic_charge_e": -0.31}, {"ligand": "OH", "count": 1, "distances_Å": {"Ga–O": 1.796}, "bond_order": 0.87, "relaxed_force_constant_N_per_m": 343, "ligand's_intrinsic_charge_e": -0.46}], "angles_degrees": {"C–Ga–C": [131], "C–Ga–O": [112, 117]}, "centre's_charge_e": {"intrinsic": 1.06, "Bader": 1.47}, "dipole_moment_D": 1.89, "highest_filled_level_eV": -7.75, "orbital_gap_eV": 7.25, "zero_point_energy_kJ_per_mol": 223.3, "entropy_at_298_K_J_per_mol_K": 359, "strongest_harmonic_infrared_bands_[cm⁻¹,km/mol]": [[403, 86], [609, 46], [668, 102], [777, 53], [831, 102]], "atoms_Å": "Ga 0.000 0.000 0.000; C 0.017 -1.740 0.866; H 1.021 -2.158 0.943; H -0.617 -2.433 0.313; H -0.399 -1.650 1.872; C 1.455 1.198 -0.515; H 1.291 2.194 -0.100; H 1.487 1.298 -1.603; H 2.424 0.834 -0.175; O -1.669 0.552 -0.367; H -1.722 1.410 -0.788"}}, {"species": "Me2C=CH2", "name": "isobutene", "formula": "C4H8", "smiles": "C=C(C)C", "spin": "singlet"}], "run_times": ["search over shapes, conformers and spins, with the learned potential OrbMol-v2, 3 runs (11 to 23 atoms): 18 to 145 s each on 4 vCPUs (AMD EPYC, Intel Xeon).", "PBE0-D3(BJ) relaxations and vibrations, in the DFT code (23 atoms): 225 s on 8 vCPUs (AMD EPYC).", "single points in four functionals, with PBE0's charges and bond orders, in the DFT code, 2 runs (23 atoms): 158 to 194 s each on 8 vCPUs (AMD EPYC, Intel Xeon).", "PBE0-D3(BJ) relaxations and vibrations, in the DFT code, 2 runs (11 to 12 atoms): 16 to 40 s each on 4 vCPUs (AMD EPYC).", "single points in four functionals, with PBE0's charges and bond orders, in the DFT code, 2 runs (11 to 12 atoms): 53 to 62 s each on 4 vCPUs (AMD EPYC).", "CCSD(T) in a triple-zeta basis, and MP2 in a quadruple-zeta one, in the DFT code, 2 runs (23 atoms): 389 to 455 s each on 32 vCPUs (AMD EPYC).", "CCSD(T) in a triple-zeta basis, and MP2 in a quadruple-zeta one, in the DFT code (11 atoms): 18 s on 16 vCPUs (AMD EPYC).", "CCSD(T) in a triple-zeta basis, and MP2 in a quadruple-zeta one, in the DFT code (12 atoms): 16 s on 8 vCPUs (AMD EPYC).", "search for the saddle point, with the learned potential OrbMol-v2 (23 atoms): 549 s on 4 vCPUs (AMD EPYC).", "PBE0-D3(BJ) saddle search and vibrations, in the DFT code (23 atoms): 138 s on 8 vCPUs (AMD EPYC)."]}